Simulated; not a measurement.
{"formula": "MgCuAl3", "space_group": "P2_1/m", "property": "orbital make-up of the electronic states", "method": {"name": "r²SCAN, with Löwdin's projections of the states", "program": "our DFT code", "known_error": "In our tests on 61 crystals, our DFT code and VASP agreed within 0.05 eV on a centre and 1 point on a share nine times in ten, but another choice of orbitals often changes a share by 10 to 60% of itself, and typically moves a centre by 0.1 eV, or by 0.3 for an early metal's d and 0.7 for a metal's p."}, "notes": ["Our DFT code projects the states on free atoms' orbitals, made orthogonal by Löwdin's method, and our own script averages over energy, so counts and shares are approximate.", "A shell's centre is the mean energy of the middle 80% of its filled states, over all its element's atoms, and its marks are the means around their 10% and 90% points. Its count includes its share of the bonds, so a formally empty shell has one too.", "Energies are from the Fermi level, and states are counted down to −12 eV, or −17 for Al 3p. A shell may have gaps between its marks, so its centre is a mean and needn't be a level. Weight in a distant band can pull a mark far out, and the centre too.", "Densities of states are of both spins, and are converged to about 5%, except beside narrow peaks and in dips. Those at the Fermi level are averaged over about 0.1 eV, so beside a steep edge they take in its tail."], "caution": "Some of these results are doubtful; see the notes after them.", "structure": {"cell": {"a": 6.848, "b": 3.057, "c": 8.041, "beta": 108}, "sites": [["Mg", "2e", 0.1532, 0.25, 0.1631], ["Cu", "2e", 0.4916, 0.25, 0.7501], ["Al", "2e", 0.0868, 0.25, 0.6487], ["Al", "2e", 0.6699, 0.25, 0.5051], ["Al", "2e", 0.6791, 0.25, 0.0786]], "relaxed_in": "r²SCAN", "starting_structure": "a calculated one from the Alexandria database"}, "values": {"filled_shells": {"Cu 3d": {"electrons_per_atom": 9.7, "centre_eV": -4.21, "lower_mark_eV": -5.0, "upper_mark_eV": -3.3}, "Al 3p": {"electrons_per_atom": 2.4, "centre_eV": -4.19, "lower_mark_eV": -8.4, "upper_mark_eV": -1.0}}, "states_at_the_fermi_level_per_eV_per_atom": 0.31, "mean_states_per_eV_per_atom_in_ranges_from_the_fermi_level": {"−1.5 to 0 eV": 0.29, "−0.3 to 0 eV": 0.29, "0 to 0.3 eV": 0.33, "0 to 1.5 eV": 0.37}, "shares_at_the_fermi_level_percent": {"Al 3p": 49, "Cu 3d": 5, "the rest": 46}, "states_at_the_fermi_level_per_eV_per_atom_of_its_element": {"Cu 3d": 0.077, "Al 3p": 0.25}}, "ground_state": {"method": "r²SCAN", "program": "our DFT code", "energy_above_hull_meV_per_atom": 75, "magnetic_order": "none"}, "notes_on_the_results": {"notes": ["Within 1.5 eV of the Fermi level the density of states, per eV and atom and averaged over about 0.1 eV, is highest (0.41) at +1.00 eV. Within 1.5 eV of the Fermi level it is lowest (0.26) at −0.40 eV.", "The rest of the states lies in shells that aren't named, such as most elements' outer s, or in no orbital, as between the atoms. At the Fermi level it is so large that the named shells are a poor description. Most metals' empty p shells aren't projected on, so their neighbours' counts and shares take in part of that weight.", "The remaining notes are on the crystal's structure and ground state.", "Another structure of this formula, one from Alexandria in space group Pnma, lies 34 meV per atom below the crystal."]}, "run_times": {"this_property": ["Our DFT code, r²SCAN single point with density of states (10 atoms, 360 k-points, 1,890-point k-mesh for the density of states): 34 s on 16 vCPUs (Intel Xeon)."]}}